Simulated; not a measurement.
{"material": "amorphous SiO₂/largely crystalline HfO₂ with an oxide layer of 75% Na and 25% Tb", "family": "dipole layers between amorphous silica and largely crystalline hafnia", "design": {"dopant": "Na", "codopant": "Tb", "share": 25}, "added_cations_1e14_per_cm2": {"Na": 5.44, "Tb": 1.81}, "method": "Learned potentials made this structure. NEP89 quenched the two films, and PET-MAD relaxed them, and then, with every mass set to 25 u, melted the middle of the stack at 5000 K, held it at 3200 K for 4.5 ps, cooled it to 1400 K in 9 ps and then to 100 K, and relaxed it. r²SCAN in our DFT code at 500 eV (PAW, Γ point, dipole correction) then relaxed it for up to 12 steps, towards 0.12 eV/Å. Atoms tagged 0 stayed where the potentials put them, and those tagged 2 moved as one body. The undoped stacks' and crystalline oxides' values were calculated beforehand in our DFT code, with the same PAW files. A threshold shift is the vacuum step of a blank, which is the same stack with a layer of HfO₂, less this stack's. The learned potential is poor for open 4f shells, so it melted Y in place of Tb, and only the DFT relaxation tells the two apart. There Tb is trivalent, with its 4f electrons held in the core, so their levels are left out of the gap.", "check_against_measurements": "This method missed its check: for six elements, differences between mean shifts were 0.32 V off, where 0.25 was allowed and predicting no change gives 0.44. That supports a large change's direction, and not its size. The other quantities are unchecked. No measured shift was compared for Na. No measured shift was compared for Tb.", "limits": "There is no silicon channel, gate metal or fixed charge, and the layer was put at the interface by hand. The potentials have no explicit long-range electrostatics. PET-MAD's energies favour large dipoles more than r²SCAN's do, so it probably exaggerates differences between layers. The slab's free faces can set its gap. The melt's height is fixed by an assumed volume for each oxide, which the added thickness mostly repeats.", "note": "This is one small glass. Its step scatters from glass to glass by 0.6 to 1.2 V, depending on the layer, so only the mean of many is a prediction. A state's shares are as our DFT code divides it among the atoms, and another division would give other shares.", "caution": "Some of these results are doubtful; see the notes after them.", "zero_of_the_shifts": "The blank only adds HfO₂ to HfO₂, which should shift nothing, yet its vacuum step lies 0.26 ± 0.05 V from that of the stack with no layer, for an unknown cause. So the zero of these shifts is unsure by about that much, and those from the blank were mostly more negative than the measured ones.", "threshold_shift_of_all_cells_V": {"mean": -1.317, "standard_error": 0.083, "cells": 126, "mean_from_the_stack_with_no_layer": -1.059}, "r2SCAN": {"vacuum_step_hafnia_less_silica_eV": -0.345, "slab_gap_eV": 4.186, "highest_filled_state_shares": {"O": 0.96, "Si": 0.0, "Hf": 0.04, "Na": 0.0, "Tb": 0.0}, "lowest_empty_state_shares": {"O": 0.47, "Si": 0.03, "Hf": 0.44, "Na": 0.03, "Tb": 0.02}, "threshold_shift_V": -0.389, "largest_force_left_eV_per_angstrom": 0.077, "dopants": {"Na": {"effective_coordination_number": 4.45, "oxygen_bond_angstrom": 2.434, "share_of_its_oxygens_on_Si": 0.52, "share_of_its_oxygens_on_Hf": 0.72}, "Tb": {"effective_coordination_number": 5.17, "oxygen_bond_angstrom": 2.262, "share_of_its_oxygens_on_Si": 0.4, "share_of_its_oxygens_on_Hf": 0.7}}, "Si_O_Si_bridges": 42, "oxygens_on_one_Si": 13, "O_O_bonds": 0}, "structure_from_the_learned_potentials": {"cell_angstrom": [10.5, 10.5, 29.0], "elements": "O O Si O O O O O O O Si O O O Si Si O O Si Si O O Si Si O O Si O Si Si O Si Si Si Si Si O Si Si O Si O Si O O O O O Si O O O O O O Si O O O O O O O Si O O Si O O O O O O Hf Hf Hf O O O Hf O O O O O Hf O O O Hf Hf Hf O O O Hf O O O O O Hf O O O O O O O Hf O O O O Hf O Hf O O Hf Hf O O O Hf O O O O O Hf O Hf Hf Hf Hf O Hf O O O Hf O Hf Na O O O Na Tb O O Na Na Na O Tb Na", "tags": "10100010110100101111011010000011100011111111101011110000100000100001011122112221211122111112122221211212212122121111121221112222222111121112222111111111111111", "positions_angstrom": [[8.509, 8.591, 10.388], [10.096, 2.97, 6.401], [0.947, 10.332, 11.718], [10.276, 7.886, 8.524], [8.275, 9.634, 7.881], [0.673, 5.413, 7.643], [8.034, 4.552, 10.807], [6.567, 9.819, 5.736], [1.076, 6.363, 10.124], [9.94, 9.943, 12.088], [7.968, 6.648, 6.75], [2.899, 5.786, 17.231], [10.433, 0.871, 7.946], [6.603, 4.826, 8.742], [6.177, 5.781, 16.012], [10.237, 1.318, 6.391], [3.769, 10.35, 14.26], [0.23, 5.646, 17.408], [7.263, 1.431, 11.502], [1.85, 5.74, 11.406], [8.426, 7.992, 5.894], [3.321, 2.169, 11.375], [4.635, 2.513, 10.545], [3.906, 7.888, 8.3], [3.328, 6.412, 11.636], [9.047, 0.356, 5.766], [1.273, 0.52, 8.776], [5.052, 3.951, 6.92], [8.095, 9.594, 6.268], [8.754, 8.41, 8.833], [5.365, 3.929, 10.924], [4.633, 7.332, 11.189], [1.612, 2.619, 11.002], [2.573, 0.771, 6.237], [4.541, 2.48, 7.371], [5.128, 10.182, 6.401], [1.846, 9.443, 12.736], [0.248, 5.614, 14.224], [8.522, 9.226, 11.89], [7.438, 6.658, 16.403], [6.487, 4.944, 10.348], [4.997, 8.22, 12.472], [2.273, 9.72, 14.308], [2.158, 4.187, 11.214], [0.905, 5.986, 12.721], [2.347, 10.496, 7.672], [5.72, 1.4, 11.02], [4.578, 6.407, 8.151], [9.114, 3.342, 10.3], [10.434, 3.271, 11.183], [5.964, 6.397, 10.864], [8.246, 1.952, 10.321], [7.896, 7.128, 8.319], [5.435, 1.147, 7.083], [3.135, 2.264, 6.575], [9.962, 4.317, 7.363], [7.438, 10.406, 11.983], [4.354, 2.448, 8.978], [2.32, 7.533, 8.061], [6.473, 6.124, 6.393], [8.878, 5.3, 6.64], [1.109, 0.936, 5.556], [4.21, 8.225, 9.877], [0.96, 6.769, 8.536], [9.624, 3.639, 8.81], [4.681, 8.892, 7.286], [5.628, 5.337, 7.544], [1.593, 1.98, 9.477], [3.78, 10.468, 5.477], [8.284, 8.042, 12.923], [1.178, 1.394, 12.083], [1.164, 10.041, 10.098], [5.827, 5.657, 21.512], [7.082, 2.155, 23.094], [6.987, 0.323, 16.708], [3.851, 2.119, 18.992], [8.55, 5.659, 21.699], [5.827, 2.156, 21.512], [5.79, 0.406, 23.468], [4.8, 8.538, 14.414], [5.788, 7.412, 23.468], [0.029, 7.025, 15.024], [9.607, 2.1, 15.033], [6.625, 4.472, 15.07], [0.535, 3.908, 23.46], [9.666, 7.407, 21.987], [2.707, 8.277, 15.02], [3.998, 3.104, 14.651], [6.326, 9.358, 15.274], [0.331, 2.216, 19.385], [1.376, 9.55, 19.408], [7.084, 9.154, 23.094], [2.059, 1.06, 19.302], [3.302, 2.158, 21.708], [5.83, 9.152, 21.51], [9.664, 3.907, 21.986], [0.536, 0.407, 23.461], [9.63, 7.37, 19.885], [8.552, 9.156, 21.7], [8.741, 9.907, 15.903], [3.276, 2.96, 17.252], [4.414, 7.41, 21.998], [4.302, 3.898, 19.819], [8.231, 7.405, 23.517], [2.976, 3.907, 23.52], [4.512, 7.226, 19.831], [5.788, 3.91, 23.469], [1.322, 4.627, 14.971], [8.229, 3.907, 23.512], [1.826, 9.156, 23.094], [9.662, 3.854, 19.836], [0.534, 7.407, 23.461], [9.319, 4.874, 13.961], [6.725, 1.927, 15.432], [3.378, 5.672, 19.157], [0.436, 9.359, 17.72], [8.119, 3.206, 14.402], [0.578, 5.651, 21.504], [1.756, 7.026, 19.29], [1.828, 5.655, 23.092], [7.083, 5.657, 23.093], [8.533, 1.164, 17.694], [4.561, 0.444, 19.942], [10.095, 0.406, 19.866], [9.665, 0.408, 21.988], [3.299, 9.16, 21.708], [2.975, 0.408, 23.523], [3.3, 5.659, 21.706], [0.574, 2.155, 21.506], [8.231, 0.406, 23.515], [4.416, 0.408, 21.999], [5.459, 1.689, 17.737], [5.15, 3.118, 16.161], [10.134, 0.749, 16.378], [4.904, 9.124, 19.253], [4.416, 3.91, 21.997], [1.192, 0.078, 15.137], [1.615, 4.16, 16.958], [3.113, 9.148, 18.382], [0.576, 9.152, 21.506], [8.548, 2.156, 21.7], [1.828, 2.157, 23.092], [2.974, 7.407, 23.521], [0.087, 5.749, 19.397], [4.78, 1.519, 13.284], [0.532, 2.416, 17.376], [5.428, 4.913, 17.176], [5.117, 6.65, 15.096], [3.714, 5.16, 13.865], [8.425, 7.974, 15.084], [1.72, 4.193, 19.142], [6.449, 9.452, 18.136], [9.131, 6.224, 11.842], [1.79, 2.317, 14.172], [7.29, 2.452, 19.543], [7.44, 2.445, 12.743], [1.515, 7.525, 16.814], [8.582, 9.185, 19.078]]}, "structure_after_r2SCAN": {"cell_angstrom": [10.5, 10.5, 29.0], "elements": "O O Si O O O O O O O Si O O O Si Si O O Si Si O O Si Si O O Si O Si Si O Si Si Si Si Si O Si Si O Si O Si O O O O O Si O O O O O O Si O O O O O O O Si O O Si O O O O O O Hf Hf Hf O O O Hf O O O O O Hf O O O Hf Hf Hf O O O Hf O O O O O Hf O O O O O O O Hf O O O O Hf O Hf O O Hf Hf O O O Hf O O O O O Hf O Hf Hf Hf Hf O Hf O O O Hf O Hf Na O O O Na Tb O O Na Na Na O Tb Na", "tags": "10100010110100101111011010000011100011111111101011110000100000100001011122112221211122111112122221211212212122121111121221112222222111121112222111111111111111", "positions_angstrom": [[8.524, 8.631, 10.378], [10.096, 2.97, 6.401], [1.019, 10.279, 11.686], [10.276, 7.886, 8.524], [8.275, 9.634, 7.881], [0.673, 5.413, 7.643], [8.069, 4.534, 10.794], [6.567, 9.819, 5.736], [1.104, 6.369, 10.109], [10.067, 9.777, 12.153], [7.968, 6.648, 6.75], [3.225, 5.621, 16.85], [10.433, 0.871, 7.946], [6.603, 4.826, 8.742], [6.463, 5.814, 16.121], [10.237, 1.318, 6.391], [4.018, 10.313, 14.14], [0.58, 5.426, 17.246], [7.336, 1.422, 11.468], [1.938, 5.701, 11.328], [8.426, 7.992, 5.894], [3.349, 2.139, 11.398], [4.662, 2.476, 10.553], [3.906, 7.888, 8.3], [3.406, 6.376, 11.574], [9.047, 0.356, 5.766], [1.273, 0.52, 8.776], [5.052, 3.951, 6.92], [8.095, 9.594, 6.268], [8.754, 8.41, 8.833], [5.41, 3.888, 10.926], [4.695, 7.312, 11.146], [1.639, 2.596, 10.967], [2.573, 0.771, 6.237], [4.541, 2.48, 7.371], [5.128, 10.182, 6.401], [2.065, 9.424, 12.584], [0.419, 5.496, 14.138], [8.593, 9.189, 11.905], [7.704, 6.697, 16.543], [6.517, 4.913, 10.345], [5.117, 8.174, 12.424], [2.533, 9.657, 14.146], [2.215, 4.16, 11.045], [1.005, 5.926, 12.639], [2.347, 10.496, 7.672], [5.783, 1.371, 10.997], [4.578, 6.407, 8.151], [9.15, 3.33, 10.301], [10.474, 3.276, 11.182], [6.012, 6.373, 10.83], [8.315, 1.921, 10.279], [7.896, 7.128, 8.319], [5.435, 1.147, 7.083], [3.135, 2.264, 6.575], [9.962, 4.317, 7.363], [7.568, 10.427, 12.019], [4.354, 2.448, 8.978], [2.32, 7.533, 8.061], [6.473, 6.124, 6.393], [8.878, 5.3, 6.64], [1.109, 0.936, 5.556], [4.246, 8.232, 9.864], [0.96, 6.769, 8.536], [9.624, 3.639, 8.81], [4.681, 8.892, 7.286], [5.628, 5.337, 7.544], [1.62, 1.972, 9.447], [3.78, 10.468, 5.477], [8.309, 7.969, 12.886], [1.176, 1.354, 12.02], [1.153, 10.015, 10.059], [6.356, 5.522, 21.336], [7.611, 2.02, 22.917], [7.303, 0.29, 16.607], [4.283, 1.977, 18.924], [9.079, 5.524, 21.522], [6.357, 2.021, 21.335], [6.319, 0.272, 23.292], [5.069, 8.516, 14.357], [6.317, 7.277, 23.292], [0.251, 6.903, 14.954], [9.799, 2.038, 14.898], [6.957, 4.451, 15.287], [1.064, 3.773, 23.284], [10.195, 7.273, 21.81], [2.965, 8.206, 14.841], [4.311, 3.165, 14.619], [6.59, 9.379, 15.159], [0.812, 2.082, 19.223], [1.794, 9.411, 19.21], [7.613, 9.019, 22.917], [2.515, 0.906, 19.153], [3.831, 2.023, 21.531], [6.359, 9.018, 21.334], [10.194, 3.773, 21.809], [1.065, 0.272, 23.284], [10.213, 7.279, 19.703], [9.081, 9.022, 21.523], [9.043, 9.823, 15.796], [3.673, 2.842, 17.194], [4.943, 7.275, 21.822], [4.787, 3.774, 19.66], [8.76, 7.271, 23.34], [3.506, 3.773, 23.344], [4.99, 7.054, 19.609], [6.318, 3.775, 23.292], [1.52, 4.469, 14.773], [8.758, 3.773, 23.336], [2.356, 9.022, 22.917], [10.174, 3.72, 19.676], [1.064, 7.272, 23.284], [9.452, 4.835, 13.899], [6.919, 1.875, 15.288], [3.977, 5.488, 18.774], [0.838, 9.248, 17.534], [8.315, 3.146, 14.345], [1.107, 5.517, 21.328], [2.276, 6.84, 18.964], [2.357, 5.52, 22.916], [7.612, 5.523, 22.917], [8.867, 1.141, 17.537], [5.045, 0.303, 19.781], [10.55, 0.28, 19.674], [10.194, 0.274, 21.811], [3.829, 9.025, 21.531], [3.505, 0.273, 23.346], [3.829, 5.524, 21.53], [1.104, 2.021, 21.329], [8.76, 0.271, 23.339], [4.945, 0.274, 21.823], [5.882, 1.641, 17.643], [5.453, 3.112, 16.137], [10.433, 0.688, 16.208], [5.33, 8.974, 19.095], [4.945, 3.775, 21.82], [1.458, 0.04, 14.947], [1.975, 4.012, 16.753], [3.562, 9.056, 18.217], [1.106, 9.018, 21.329], [9.077, 2.022, 21.523], [2.358, 2.022, 22.916], [3.503, 7.273, 23.345], [0.626, 5.608, 19.244], [5.222, 1.496, 13.397], [0.943, 2.239, 17.198], [5.632, 5.007, 17.297], [5.469, 6.654, 15.108], [3.842, 5.267, 13.984], [8.662, 7.887, 15.042], [2.207, 4.07, 18.926], [6.853, 9.37, 17.98], [9.247, 6.178, 11.81], [2.247, 2.196, 13.962], [7.782, 2.332, 19.39], [7.519, 2.474, 12.68], [1.807, 7.364, 16.644], [8.997, 9.019, 18.931]]}, "notes_on_the_results": {"known_limit": "Where our DFT code holds a lanthanide's 4f shell in the core, it uses pslibrary's PAW files with an added f projector. That projector was set by agreement with VASP, so a repeat in VASP isn't wholly independent. "}, "run_times": ["melt and quench of 2 cells with the learned potential PET-MAD, 64 runs (158 atoms): 2,491 to 6,196 s each on 4 vCPUs (AMD EPYC, Intel Xeon).", "r²SCAN relaxation in our DFT code, 127 runs (158 atoms): 100 to 1,220 s each on 16 vCPUs (AMD EPYC, Intel Xeon).", "HSE06 single point in our DFT code, 4 runs (158 atoms): 748 to 918 s each on 16 vCPUs (Intel Xeon)."]}